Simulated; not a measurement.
{"step": "MoO2F2* + B* → MoO2F* + BF*", "covered_by": "B*, 26 in the cell, or 23.2 a nm²", "face": "Mo(110)", "about": "Part of a network of reactions for the thermal atomic layer deposition of Mo on itself. The slab was cut from the crystal at rev-vdW-DF2's lattice (a = 3.149 Å), and is 6.7 Å thick, with its lowest 50% of atoms held. In rev-vdW-DF2's tests of this slab with Cl, CO and an adatom, a finer k-mesh than the energies' moved an energy of adsorption by up to 0.03 eV (1.5%), a wider cell (where the site was the same) by 0.02 eV (0.8%), and more held layers by 0.02 eV (0.9%), where the percentages are of those energies' mean size. ", "method": "Plane-wave PAW DFT in our DFT code. rev-vdW-DF2 made the structures and vibrations, from starts that learned potentials proposed, and r²SCAN+rVV10, optB88-vdW and RPBE are single points on those structures. optB88-vdW is close kin to rev-vdW-DF2, so their agreement shows little. RPBE has no dispersion, so it binds large fragments too weakly, to the slab and to each other. A star marks what is adsorbed. Energies are electronic, with no zero-point energy unless they say so. PET-MAD ran with D3 dispersion. The slab is Mo64, with its lowest 32 atoms held, in a cell of 1.12 nm² by 27.5 Å, with a dipole correction. Its k-mesh is 2×2 shifted for structures and 3×3 for energies, which are extrapolated from a Gaussian smearing of 0.2 eV. Each energy had a search for lower electronic states. rev-vdW-DF2's also tested for a magnet, and the other methods have spin only where it found one. In a bond or a structure the slab's atoms are marked (s) and the layer's (l), and z is from the slab's highest atom under the layer alone. Atoms count as bonded within 1.22 times the sum of their covalent radii plus 0.1 Å, and hollows of different stacking aren't told apart. Wavenumbers are with the slab held still, so by the reduced mass the stretch of a bond to one of its atoms is too low, by up to about half where that atom is much the lighter. The layer is held still too, so the stretch of a heavy atom's bond to one of its light atoms can be several times too low. The layer serves as the surface. Its atoms stay near their places in the lowest arrangement found in which all touch the slab, and none of the slab's moves by over about 1.8 Å. Each energy is taken against that layer alone. Whatever the equation names is added to the whole layer. Whether such a layer would form, or last at a process's temperature, isn't tested here. Each reactant and product is at its lowest found, in a cell of its own with the whole layer. But MoO2F2* was sought by landing the free molecule, so a lower form may lie behind a barrier. A path may pass through such a form, and the values still count from the given one.", "the_layer_alone_in_rev-vdW-DF2": {"copies_by_their_bonds": {"B to 3 Mo": 22, "B to 4 Mo": 4}, "contacts_of_bonding_length_between_copies": {"B–B": 40}}, "search": "The learned potential PET-MAD began 18 scans and 40 guesses with the bonds half made, and refined the lowest. Another search began from a low pose of MoO2F2* that DFT had relaxed. DFT tried only the lowest few paths, and a lower one may exist. Moves between sites are taken to be faster than the step.", "known_errors": ["Against 15 barriers of small molecules on Ru, Rh, Ir and NiAl, derived from measurements (three are those of functionals that match molecular beams, one of them RPBE), the mean absolute error was 0.41 eV (46% of the mean size) in rev-vdW-DF2, 0.50 (55%) in r²SCAN+rVV10, 0.35 (39%) in optB88-vdW and 0.16 (18%) in RPBE. On average rev-vdW-DF2 put the 7 from the gas 0.56 eV (77%) too low, the 5 splittings on the surface 0.29 eV (31%) too low and the 3 recombinations 0.28 eV (22%) too high. In rev-vdW-DF2, 29 differences between them of over 0.2 eV (0.87 on average) were 58% off, and 86% had the right sign. So rev-vdW-DF2 missed our pass mark (0.2 eV and 25%, with differences under 50% off and 85% right in sign). RPBE met it. Trends between faces are barely tested. No measured case had a halogen, a precursor or a large ligand, or was on Mo or a silicide.", "In all 26 whole reactions that were checked against tabulated enthalpies (of metal halides, carbonyls and RuO₄), all four methods put the way from the gaseous precursor to the film too far uphill, by a mean 1.6 to 1.9 eV a molecule (47% to 57% of the mean size). Their spread doesn't show this error, and how it's shared among the steps is unknown.", "That check is of clean faces. Among spectators only two values were checked, water's binding among O on Ru and CO's barrier to burning among O on Rh (with 0.44 of a layer, against the measured 0.5), and the mean absolute error was 0.18 eV (20% of the mean size) in rev-vdW-DF2, 0.33 (37%) in r²SCAN+rVV10, 0.18 (21%) in optB88-vdW and 0.27 (30%) in RPBE. These are too few for a pass.", "A lower arrangement may exist. A fragment that is no step's reactant has seldom had such a start.", "Of 161 random states and tops on covered faces, a search twice as long from another seed found one lower by over 0.1 eV for 29 (18%), by 1.12 eV at most, and only a higher one for 25. It found one for 1 of the 2 that had none.", "In 14 random cases with no spin in the narrower cells, VASP's r²SCAN+rVV10 gave the saddles' heights over their two ends within 0.008 eV of this program's on average (1.0% of their mean size), and 0.04 eV at worst."], "outcome": "The top is a saddle that was converged on DFT's forces, with a negative curvature along its mode. DFT relaxations from its two sides gave the structures before and after it. Those could stop at 0.05 eV/Å, so either may be a shelf and no true minimum.", "top_above_the_reactants_eV": {"covered": {"rev-vdW-DF2": 1.16, "r²SCAN+rVV10": 1.19, "optB88-vdW": 1.21, "RPBE": 1.23, "range": "0.07 eV, 6% of their mean size (0.05 eV without RPBE)"}, "clean": {"rev-vdW-DF2": 0.41, "r²SCAN+rVV10": 0.5, "optB88-vdW": 0.44, "RPBE": 0.45}}, "rise_of_the_top_from_the_clean_face_eV": {"rev-vdW-DF2": 2.09, "r²SCAN+rVV10": 2.32, "optB88-vdW": 2.18, "RPBE": 1.62, "range": "0.70 eV, 34% of their mean size (0.23 eV without RPBE)", "signs": "agree"}, "rates": {"about": "By transition-state theory, at kT/h over the highest in free energy of the top and the two sides, with no tunnelling, diffusion or count of equivalent paths. Where two fragments meet, a constant is per site, and is to be multiplied by both coverages. The adsorbate's atoms vibrate harmonically on a rigid slab, with imaginary modes and those under 50 cm⁻¹ raised to that, which understates the entropy of what is loosely bound. They leave out the layer's own vibrations and the entropy of its arrangements. The products apart have no energy here, so no rise to them is counted.", "°C": [200, 300, 400], "forward": {"rev-vdW-DF2_zero_point_change_to_the_top_eV": -0.04, "rev-vdW-DF2_prefactor_over_the_top_at_300_°C_per_s": "3.2e+12", "log10_rate_constant_per_s": {"rev-vdW-DF2": [0.5, 2.6, 4.1], "r²SCAN+rVV10": [0.2, 2.4, 3.9], "optB88-vdW": [0.0, 2.2, 3.8], "RPBE": [-0.2, 2.0, 3.6], "range": [0.7, 0.6, 0.5], "range_without_RPBE": [0.5, 0.4, 0.3]}}}, "in_rev-vdW-DF2": {"apart": {"MoO2F2*": "Mo to 2 B; O to 1 B", "B*": "B to 6 B and 1 Mo", "BF*": "B to 6 B and 1 Mo"}, "along_the_path": {"before": {"eV_against_the_top_on_the_structures_mesh": -0.78, "parting_Mo1–F3_Å": 1.87, "forming_F3–B6_Å": 4.26, "bonded": "Mo to 2 B; O to 1 B; B to 6 B and 1 Mo"}, "top": {"eV_against_the_top_on_the_structures_mesh": 0.0, "parting_Mo1–F3_Å": 2.14, "forming_F3–B6_Å": 2.01, "bonded": "Mo to 5 B; O to 1 B; B to 6 B and 1 Mo"}, "after": {"eV_against_the_top_on_the_structures_mesh": -1.73, "parting_Mo1–F3_Å": 3.86, "forming_F3–B6_Å": 1.35, "bonded": "Mo to 4 B; O to 1 B; B to 6 B and 1 Mo"}}, "at_the_top": {"bonds_to_the_slab_Å": {"Mo1–B(l)": [2.33, 2.44, 2.64, 2.74, 2.76], "O5–B(l)": [1.38], "B6–B(l)": [1.77, 1.78, 1.78, 1.84, 1.87, 1.88], "B6–Mo(s)": [2.46]}, "own_bonds_Å": {"Mo1–F2": 1.9, "Mo1–F3": 2.14, "Mo1–O4": 1.68, "Mo1–O5": 1.99}, "bader_charge_e": -0.53, "bader_charges_e": {"Mo1": 2.27, "F2": -0.58, "F3": -0.67, "O4": -0.65, "O5": -1.28, "B6": 0.39}, "work_function_eV": {"the_layer_alone": 5.95, "with_it": 6.31}, "wavenumbers_cm-1": "297i 47 90 110 131 149 248 272 282 326 334 439 527 537 592 622 733 972", "structure_Å": "Mo1 0.00 0.00 3.48; F2 -1.69 0.33 4.28; F3 -0.88 -1.93 3.82; O4 0.75 1.07 4.54; O5 1.52 -1.25 3.21; B6 -1.55 -2.75 2.12; B(l) 0.44 1.57 1.67; B(l) 1.86 0.67 1.55; B(l) 1.79 -1.28 1.86; B(l) -1.18 0.82 1.65; B(l) -1.40 -1.00 1.48; Mo(s) -1.60 -2.84 -0.34; B(l) -0.10 -2.07 1.34; B(l) -1.75 -4.55 1.61; B(l) -3.13 -3.53 1.58; B(l) -0.29 -3.72 1.33; B(l) -2.86 -1.87 1.31"}}, "notes": ["The equation's B* is a further atom on the whole layer, which is often bound more weakly than the layer's own, and its coverage isn't the layer's. Handing the same piece to the layer's own atoms is another step, the plain splitting."], "doubts": ["Some of these results are doubtful; see the notes after them."], "notes_on_the_results": {"doubts": ["On PET-MAD 37 of 112 starts of MoO2F2* on the clean face broke up, so it may split as it lands. Its state is only the lowest that stayed whole."]}, "run_times": ["a search for a fragment's layers with the learned potential PET-MAD (90 atoms): 1,291 s on 16 vCPUs (AMD EPYC).", "anneals by molecular dynamics, and relaxations with a learned potential, and not DFT (90 atoms): 108 s on one shared H100.", "relaxations with a learned potential, and not DFT (90 atoms): 1 s on one shared H100.", "rev-vdW-DF2 relaxation of a slab in our DFT code, 5 runs (90 atoms): 45 to 89 s each on 16 vCPUs (AMD EPYC, Intel Xeon).", "rev-vdW-DF2 single point on a slab in our DFT code, with a search for lower electronic states, 4 runs (90 to 96 atoms): 60 to 390 s each on 16 vCPUs (AMD EPYC, Intel Xeon).", "a search for a fragment's poses with the learned potential PET-MAD (95 atoms): 598 s on 16 vCPUs (AMD EPYC).", "a search for a step's saddles with the learned potential PET-MAD, 2 runs (96 atoms): 1,332 to 2,029 s each on 16 vCPUs (AMD EPYC, Intel Xeon).", "rev-vdW-DF2 search for a saddle and its ends in our DFT code, with the learned potential PET-MAD choosing the steps, 2 runs (96 atoms): 1,503 to 3,425 s each on 16 vCPUs (AMD EPYC).", "r²SCAN+rVV10 single point on a slab in our DFT code, with a search for lower electronic states, 2 runs (90 to 96 atoms): 189 to 261 s each on 16 vCPUs (AMD EPYC, Intel Xeon).", "optB88-vdW single point on a slab in our DFT code, with a search for lower electronic states, 2 runs (90 to 96 atoms): 69 to 83 s each on 16 vCPUs (AMD EPYC, Intel Xeon).", "RPBE single point on a slab in our DFT code, with a search for lower electronic states, 2 runs (90 to 96 atoms): 106 to 131 s each on 16 vCPUs (Intel Xeon).", "rev-vdW-DF2 force constants of an adsorbate by finite differences in our DFT code (96 atoms): 1,906 s on 16 vCPUs (Intel Xeon)."]}